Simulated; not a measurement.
{"material": "amorphous SiO₂/largely crystalline HfO₂ with an oxide layer of 75% Po and 25% Dy", "family": "dipole layers between amorphous silica and largely crystalline hafnia", "design": {"dopant": "Dy", "codopant": "Po", "share": 75}, "added_cations_1e14_per_cm2": {"Dy": 1.81, "Po": 5.44}, "method": "Learned potentials made this structure. NEP89 quenched the two films, and PET-MAD relaxed them, and then, with every mass set to 25 u, melted the middle of the stack at 5000 K, held it at 3200 K for 4.5 ps, cooled it to 1400 K in 9 ps and then to 100 K, and relaxed it. r²SCAN in our DFT code at 500 eV (PAW, Γ point, dipole correction) then relaxed it for up to 12 steps, towards 0.12 eV/Å. Atoms tagged 0 stayed where the potentials put them, and those tagged 2 moved as one body. The undoped stacks' and crystalline oxides' values were calculated beforehand in our DFT code, with the same PAW files. A threshold shift is the vacuum step of a blank, which is the same stack with a layer of HfO₂, less this stack's. The learned potential is poor for open 4f shells, so it melted Y in place of Dy, and only the DFT relaxation tells the two apart. There Dy is trivalent, with its 4f electrons held in the core, so their levels are left out of the gap.", "check_against_measurements": "This method missed its check: for six elements, differences between mean shifts were 0.32 V off, where 0.25 was allowed and predicting no change gives 0.44. That supports a large change's direction, and not its size. The other quantities are unchecked. Measured with Dy alone, in other stacks: about −0.25 V from a 1 nm cap, of which an unknown share reached the interface (Van Elshocht et al., Journal of Vacuum Science and Technology B 27, 209, 2009). No measured shift was compared for Po.", "limits": "There is no silicon channel, gate metal or fixed charge, and the layer was put at the interface by hand. The potentials have no explicit long-range electrostatics. PET-MAD's energies favour large dipoles more than r²SCAN's do, so it probably exaggerates differences between layers. The slab's free faces can set its gap. The melt's height is fixed by an assumed volume for each oxide, which the added thickness mostly repeats.", "note": "This is one small glass. Its step scatters from glass to glass by 0.6 to 1.2 V, depending on the layer, so only the mean of many is a prediction. A state's shares are as our DFT code divides it among the atoms, and another division would give other shares.", "caution": "Some of these results are doubtful; see the notes after them.", "zero_of_the_shifts": "The blank only adds HfO₂ to HfO₂, which should shift nothing, yet its vacuum step lies 0.26 ± 0.05 V from that of the stack with no layer, for an unknown cause. So the zero of these shifts is unsure by about that much, and those from the blank were mostly more negative than the measured ones.", "threshold_shift_of_all_cells_V": {"mean": -0.756, "standard_error": 0.068, "cells": 127, "mean_from_the_stack_with_no_layer": -0.495}, "r2SCAN": {"vacuum_step_hafnia_less_silica_eV": -0.754, "slab_gap_eV": 3.445, "highest_filled_state_shares": {"O": 0.95, "Si": 0.0, "Hf": 0.04, "Po": 0.0, "Dy": 0.0}, "lowest_empty_state_shares": {"O": 0.48, "Si": 0.04, "Hf": 0.01, "Po": 0.46, "Dy": 0.01}, "threshold_shift_V": -0.871, "largest_force_left_eV_per_angstrom": 0.131, "dopants": {"Dy": {"effective_coordination_number": 5.96, "oxygen_bond_angstrom": 2.256, "share_of_its_oxygens_on_Si": 0.1, "share_of_its_oxygens_on_Hf": 0.8}, "Po": {"effective_coordination_number": 3.64, "oxygen_bond_angstrom": 2.084, "share_of_its_oxygens_on_Si": 0.39, "share_of_its_oxygens_on_Hf": 0.39}}, "Si_O_Si_bridges": 44, "oxygens_on_one_Si": 9, "O_O_bonds": 0}, "structure_from_the_learned_potentials": {"cell_angstrom": [10.5, 10.5, 30.0], "elements": "O Si O O O O O O O O O O O Si Si Si O O Si Si O O O O Si Si O Si Si O Si O Si O O O O Si O Si Si O O O Si O O O O O Si O O O O O O O Si O Si O Si O O Si Si Si Si O O O O Hf O O O Hf O O O Hf O O Hf O O Hf Hf O O Hf O O O O Hf O O O O Hf Hf O Hf O Hf Hf O Hf O O O Hf O O Hf O O Hf O O O Hf Hf O Hf O O O O Hf Hf O O Hf O O O O O Hf O O Po Po O O O Po O Po O O Po O Po O Dy O O O O O O O Dy", "tags": "10011000111011110011001000001110011011000111110101101001111000011100110012112122211122112221111112212122222121121222112122112111221221122111222111111111111111111111111", "positions_angstrom": [[5.602, 8.34, 14.005], [8.002, 7.991, 6.364], [7.133, 3.147, 7.735], [7.768, 6.758, 9.819], [1.097, 7.288, 11.063], [8.863, 3.274, 5.827], [6.727, 7.056, 5.977], [1.797, 2.548, 8.814], [2.98, 4.091, 13.521], [3.016, 5.397, 11.443], [9.986, 7.792, 12.938], [3.029, 1.208, 6.9], [9.615, 10.392, 12.392], [6.686, 9.591, 13.768], [8.967, 4.229, 11.076], [2.859, 5.82, 13.074], [7.755, 9.486, 5.702], [6.931, 1.698, 5.478], [5.634, 6.726, 14.243], [2.203, 8.32, 11.676], [6.109, 5.636, 8.11], [7.339, 0.576, 7.838], [7.552, 4.381, 10.226], [2.779, 5.827, 8.716], [5.842, 5.8, 6.523], [6.678, 1.872, 8.605], [9.803, 2.257, 8.283], [6.895, 0.259, 6.28], [3.986, 9.955, 10.038], [4.03, 3.742, 9.811], [0.212, 6.546, 12.213], [10.271, 7.116, 8.495], [10.006, 3.238, 6.964], [1.062, 1.775, 12.815], [5.062, 2.19, 11.925], [5.298, 10.439, 6.282], [6.525, 5.84, 13.154], [6.059, 0.982, 11.385], [10.113, 4.796, 7.41], [2.876, 5.554, 7.116], [8.895, 7.682, 9.154], [6.988, 1.686, 10.211], [8.616, 3.366, 12.399], [5.434, 10.152, 10.719], [9.116, 8.883, 12.086], [10.268, 3.538, 10.386], [8.03, 8.326, 7.949], [5.231, 5.98, 10.334], [1.516, 6.285, 6.531], [0.174, 1.365, 17.33], [0.555, 0.505, 11.977], [4.183, 9.732, 8.448], [6.571, 0.448, 12.816], [0.881, 2.665, 6.315], [4.234, 6.1, 6.392], [9.187, 8.652, 10.458], [1.152, 5.72, 13.258], [3.153, 0.804, 10.393], [3.754, 5.348, 9.999], [3.01, 3.944, 6.922], [10.464, 6.344, 7.071], [6.355, 4.455, 5.708], [4.367, 0.51, 7.485], [9.553, 5.659, 11.538], [0.39, 0.957, 10.399], [6.66, 5.642, 9.632], [2.219, 2.569, 7.234], [7.271, 3.165, 6.122], [0.316, 2.284, 9.52], [3.292, 8.602, 10.522], [9.401, 7.14, 6.065], [5.075, 1.674, 8.388], [7.344, 7.275, 20.804], [9.132, 10.108, 24.094], [9.194, 2.598, 19.149], [7.483, 10.028, 20.619], [5.631, 8.645, 22.701], [9.072, 5.923, 20.394], [2.131, 0.868, 22.514], [2.132, 3.393, 22.702], [7.382, 0.902, 24.47], [7.398, 8.551, 19.113], [5.54, 7.418, 18.92], [8.118, 5.035, 18.018], [7.38, 7.526, 22.99], [3.88, 6.153, 24.462], [6.894, 10.264, 15.223], [3.893, 3.289, 19.218], [2.132, 10.11, 24.095], [3.883, 8.961, 24.522], [9.13, 0.862, 22.511], [5.738, 0.597, 20.404], [9.208, 9.971, 18.736], [2.093, 2.298, 15.3], [0.189, 4.842, 19.909], [5.508, 4.509, 18.805], [7.273, 3.327, 19.036], [3.882, 0.902, 24.465], [2.132, 8.643, 22.703], [7.36, 2.042, 20.822], [5.632, 6.119, 22.509], [2.168, 5.92, 20.263], [3.881, 2.278, 22.995], [9.131, 3.388, 22.706], [5.632, 4.862, 24.091], [7.378, 3.712, 24.52], [3.88, 7.529, 22.992], [0.514, 3.348, 18.48], [7.38, 8.96, 24.517], [3.887, 8.704, 18.842], [3.861, 9.782, 17.083], [0.383, 3.709, 24.52], [7.421, 4.733, 20.519], [5.632, 10.111, 24.094], [9.133, 8.64, 22.702], [0.379, 6.15, 24.47], [9.174, 0.866, 20.386], [3.837, 7.25, 20.818], [9.135, 6.112, 22.51], [2.051, 0.687, 20.451], [2.126, 6.117, 22.512], [3.882, 3.712, 24.52], [2.338, 4.532, 18.668], [0.376, 8.598, 19.384], [0.381, 7.523, 22.996], [7.602, 1.715, 17.245], [5.544, 5.947, 20.34], [2.101, 2.033, 18.902], [0.382, 8.959, 24.522], [7.381, 6.153, 24.462], [0.318, 9.98, 20.799], [2.131, 4.861, 24.094], [7.38, 2.275, 22.996], [0.44, 7.216, 20.906], [5.651, 1.992, 18.937], [0.382, 2.274, 22.994], [5.631, 3.395, 22.7], [9.51, 1.633, 14.858], [3.914, 2.304, 17.15], [0.438, 1.982, 20.901], [5.634, 0.869, 22.513], [9.132, 4.86, 24.094], [0.379, 0.9, 24.466], [3.845, 4.749, 20.684], [3.63, 3.783, 15.553], [8.21, 6.291, 16.428], [1.85, 9.916, 18.767], [7.724, 8.734, 12.867], [7.626, 8.12, 17.123], [3.173, 2.652, 11.359], [9.249, 7.379, 19.01], [9.023, 0.478, 16.546], [8.382, 4.397, 14.999], [4.144, 6.036, 14.233], [6.997, 3.857, 13.689], [5.903, 9.924, 18.652], [0.275, 3.187, 14.597], [0.315, 3.967, 16.594], [5.607, 0.756, 16.828], [2.12, 7.434, 18.871], [2.876, 7.511, 12.886], [1.587, 9.75, 12.112], [5.337, 2.868, 15.044], [3.848, 2.013, 20.858], [3.907, 10.025, 20.352], [6.263, 6.232, 15.689], [2.268, 0.792, 17.032]]}, "structure_after_r2SCAN": {"cell_angstrom": [10.5, 10.5, 30.0], "elements": "O Si O O O O O O O O O O O Si Si Si O O Si Si O O O O Si Si O Si Si O Si O Si O O O O Si O Si Si O O O Si O O O O O Si O O O O O O O Si O Si O Si O O Si Si Si Si O O O O Hf O O O Hf O O O Hf O O Hf O O Hf Hf O O Hf O O O O Hf O O O O Hf Hf O Hf O Hf Hf O Hf O O O Hf O O Hf O O Hf O O O Hf Hf O Hf O O O O Hf Hf O O Hf O O O O O Hf O O Po Po O O O Po O Po O O Po O Po O Dy O O O O O O O Dy", "tags": "10011000111011110011001000001110011011000111110101101001111000011100110012112122211122112221111112212122222121121222112122112111221221122111222111111111111111111111111", "positions_angstrom": [[5.577, 8.26, 13.899], [8.002, 7.991, 6.364], [7.133, 3.147, 7.735], [7.784, 6.747, 9.822], [1.06, 7.247, 11.049], [8.863, 3.274, 5.827], [6.727, 7.056, 5.977], [1.797, 2.548, 8.814], [3.076, 4.035, 13.361], [2.992, 5.447, 11.386], [9.995, 7.773, 12.95], [3.029, 1.208, 6.9], [9.629, 10.366, 12.37], [6.667, 9.5, 13.68], [8.991, 4.184, 11.079], [2.865, 5.801, 13.015], [7.755, 9.486, 5.702], [6.931, 1.698, 5.478], [5.591, 6.653, 14.193], [2.179, 8.28, 11.632], [6.109, 5.636, 8.11], [7.339, 0.576, 7.838], [7.572, 4.366, 10.226], [2.779, 5.827, 8.716], [5.842, 5.8, 6.523], [6.678, 1.872, 8.605], [9.803, 2.257, 8.283], [6.895, 0.259, 6.28], [3.943, 9.93, 10.028], [4.046, 3.742, 9.826], [0.208, 6.513, 12.222], [10.271, 7.116, 8.495], [10.006, 3.238, 6.964], [1.106, 1.774, 12.644], [4.982, 2.105, 11.922], [5.298, 10.439, 6.282], [6.465, 5.764, 13.104], [6.012, 0.942, 11.363], [10.113, 4.796, 7.41], [2.876, 5.554, 7.116], [8.895, 7.682, 9.154], [6.949, 1.677, 10.217], [8.656, 3.289, 12.369], [5.395, 10.11, 10.708], [9.134, 8.859, 12.065], [10.315, 3.539, 10.372], [8.03, 8.326, 7.949], [5.249, 5.967, 10.337], [1.516, 6.285, 6.531], [0.16, 1.221, 17.179], [0.555, 0.475, 11.891], [4.183, 9.732, 8.448], [6.559, 0.396, 12.777], [0.881, 2.665, 6.315], [4.234, 6.1, 6.392], [9.217, 8.646, 10.443], [1.169, 5.684, 13.259], [3.105, 0.765, 10.392], [3.77, 5.341, 9.98], [3.01, 3.944, 6.922], [10.464, 6.344, 7.071], [6.355, 4.455, 5.708], [4.367, 0.51, 7.485], [9.542, 5.617, 11.586], [0.338, 0.897, 10.313], [6.674, 5.632, 9.63], [2.219, 2.569, 7.234], [7.271, 3.165, 6.122], [0.317, 2.269, 9.504], [3.261, 8.555, 10.477], [9.401, 7.14, 6.065], [5.075, 1.674, 8.388], [7.322, 7.072, 20.542], [9.11, 9.914, 23.838], [9.149, 2.447, 18.958], [7.465, 9.832, 20.386], [5.61, 8.45, 22.445], [9.027, 5.721, 20.133], [2.11, 0.673, 22.258], [2.111, 3.199, 22.447], [7.361, 0.707, 24.214], [7.375, 8.375, 18.887], [5.53, 7.241, 18.66], [8.082, 4.958, 17.919], [7.36, 7.332, 22.735], [3.859, 5.958, 24.206], [6.906, 10.145, 15.131], [3.873, 3.113, 19.013], [2.111, 9.916, 23.84], [3.862, 8.766, 24.266], [9.108, 0.668, 22.255], [5.708, 0.407, 20.177], [9.182, 9.829, 18.496], [2.002, 2.287, 15.159], [0.178, 4.651, 19.722], [5.478, 4.332, 18.549], [7.233, 3.138, 18.819], [3.861, 0.708, 24.21], [2.111, 8.448, 22.448], [7.317, 1.84, 20.564], [5.611, 5.924, 22.253], [2.142, 5.741, 20.027], [3.86, 2.083, 22.739], [9.11, 3.194, 22.45], [5.611, 4.667, 23.835], [7.357, 3.518, 24.265], [3.859, 7.334, 22.737], [0.495, 3.123, 18.343], [7.359, 8.766, 24.262], [3.861, 8.514, 18.591], [3.848, 9.632, 16.852], [0.362, 3.515, 24.265], [7.376, 4.524, 20.321], [5.611, 9.917, 23.838], [9.112, 8.445, 22.447], [0.358, 5.956, 24.215], [9.15, 0.686, 20.154], [3.816, 7.065, 20.546], [9.114, 5.917, 22.254], [2.047, 0.483, 20.201], [2.105, 5.922, 22.256], [3.861, 3.517, 24.264], [2.307, 4.336, 18.431], [0.368, 8.411, 19.149], [0.36, 7.328, 22.74], [7.587, 1.566, 17.072], [5.529, 5.765, 20.091], [2.151, 1.829, 18.65], [0.361, 8.765, 24.266], [7.36, 5.959, 24.206], [0.303, 9.799, 20.55], [2.11, 4.666, 23.838], [7.359, 2.08, 22.74], [0.437, 7.032, 20.648], [5.594, 1.81, 18.708], [0.361, 2.08, 22.739], [5.61, 3.2, 22.444], [9.516, 1.489, 14.735], [3.901, 2.143, 16.862], [0.441, 1.815, 20.591], [5.613, 0.674, 22.258], [9.111, 4.665, 23.838], [0.358, 0.705, 24.21], [3.827, 4.561, 20.45], [3.577, 3.689, 15.434], [8.17, 6.132, 16.278], [1.831, 9.73, 18.504], [7.712, 8.67, 12.772], [7.7, 8.002, 16.895], [3.126, 2.634, 11.325], [9.241, 7.22, 18.778], [9.003, 0.326, 16.412], [8.193, 4.171, 14.93], [4.078, 6.017, 14.215], [6.88, 3.753, 13.515], [5.887, 9.748, 18.423], [0.122, 3.124, 14.546], [0.152, 3.872, 16.488], [5.584, 0.599, 16.68], [2.104, 7.241, 18.614], [2.844, 7.506, 12.865], [1.569, 9.711, 12.068], [5.352, 2.926, 14.909], [3.831, 1.81, 20.62], [3.883, 9.828, 20.097], [6.204, 6.156, 15.637], [2.245, 0.628, 16.782]]}, "notes_on_the_results": {"known_limit": "Where our DFT code holds a lanthanide's 4f shell in the core, it uses pslibrary's PAW files with an added f projector. That projector was set by agreement with VASP, so a repeat in VASP isn't wholly independent. "}, "run_times": ["melt and quench of 2 cells with the learned potential PET-MAD, 64 runs (167 atoms): 2,096 to 4,806 s each on 4 vCPUs (AMD EPYC, Intel Xeon).", "r²SCAN relaxation in our DFT code, 128 runs (167 atoms): 538 to 2,374 s each on 16 vCPUs (AMD EPYC, Intel Xeon).", "HSE06 single point in our DFT code, 4 runs (167 atoms): 766 to 1,958 s each on 16 vCPUs (AMD EPYC, Intel Xeon)."]}